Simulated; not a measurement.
{"formula": "BaSr3Ti4O12", "space_group": "P4/mmm", "property": "surface energy and band edges", "of": {"face": "(1 0 1)", "termination": "half a plane of BaO, with TiO2 at 0.48 Å beneath it as cut"}, "method": {"name": "r²SCAN on a slab, with HSE06 for the band edges that are marked so", "program": "dft", "known_error": "In our tests on ten faces, ionisation energies were on average 0.4 eV off in HSE06 and 0.8 in r²SCAN, and up to 1.1 and 1.7 too low (MgO), and seven faces' affinities 0.3 and 0.4 eV off on average, and up to 0.9 and 1.2; the surface energy is untested."}, "notes": ["The cut leaves half of one plane on each side, and a face that ends in a whole plane can have very different values.", "The slab is bare and stoichiometric. A learned potential (PET-OMat) chose its cut and starting positions, from which r²SCAN relaxed it, with its middle held. A reconstruction may have been missed.", "The remaining notes are on the crystal's structure and ground state.", "The gap in r²SCAN is typically 20 to 30% too narrow, by our tests."], "caution": "Some of these results are doubtful; see the notes after them.", "structure": {"cell": {"a": 3.929, "c": 15.716}, "sites": [["Ba", "1a", 0, 0, 0], ["Sr", "1b", 0, 0, 0.5], ["Sr", "2g", 0, 0, 0.2524], ["Ti", "2h", 0.5, 0.5, 0.1288], ["Ti", "2h", 0.5, 0.5, 0.3762], ["O", "1c", 0.5, 0.5, 0], ["O", "1d", 0.5, 0.5, 0.5], ["O", "2h", 0.5, 0.5, 0.2522], ["O", "4i", 0, 0.5, 0.1305], ["O", "4i", 0, 0.5, 0.3762]], "relaxed_in": "r²SCAN", "starting_structure": "a calculated one from the Materials Project", "slab": {"atoms": 200, "thickness_A": 19.1, "surface_cell": {"a": 7.86, "b": 16.2, "gamma": 90.0}}}, "values": {"surface_energy_J_per_m2": 1.23, "ionisation_energy_eV": 4.91, "electron_affinity_eV": 2.69, "ionisation_energy_hse06_eV": 5.58, "electron_affinity_hse06_eV": 2.29, "gap_at_face_eV": 2.22, "tensile_surface_stress_averaged_over_directions_N_per_m": 1.3, "outer_atoms_move_out_from_slab_middle_A": {"O": -0.2, "Ba": -0.02}}, "ground_state": {"method": "r²SCAN", "program": "dft", "energy_above_hull_meV_per_atom": 4, "magnetic_order": "none"}, "notes_on_the_results": {"notes": ["The surface stress isn't converged with thickness: a thinner slab gives 1.7 N/m.", "The cut breaks 18.9 Sr–O (2.74 to 2.78 Å), 9.4 Ba–O (2.78 to 2.84 Å) and 7.9 Ti–O (1.95 to 1.96 Å) bonds per nm², for the two new faces together.", "Another cut of this face gives 1.31 J/m², as the mean of its two sides.", "Another cut of this face gives 1.2 J/m²."]}, "run_times": {"this_property": ["The learned potential PET-OMat, first guess at the structure, which DFT may not use (20 atoms): 9 s on 4 vCPUs (AMD EPYC).", "The learned potential PET-OMat, screening and relaxations of candidate slabs, 3 runs (at most 128 atoms): from 60 s (1 face) to 7.8 min (14 faces) on 16 vCPUs, summing to 11 min.", "r²SCAN single point, 9 runs: from 9 s (20 atoms, 16 k-points, cell with vacuum) to 40 s (40 atoms, 36 k-points, cell with vacuum) on 4 vCPUs (AMD EPYC), summing to 3.6 min.", "r²SCAN single point, 15 runs: from 16 s (60 atoms, 4 k-points, cell with vacuum) to 5.8 min (100 atoms, 56 k-points, cell with vacuum) on 16 vCPUs (AMD EPYC), summing to 23 min.", "r²SCAN relaxation in a fixed cell (20 atoms, 25 k-points, cell with vacuum, 5 steps): 19 s on 4 vCPUs (AMD EPYC).", "r²SCAN relaxation in a fixed cell, 9 runs (cell with vacuum): from 14 s (40 atoms, 25 k-points, 6 steps) to 6.4 min (200 atoms, 3 k-points, 9 steps) on 16 vCPUs, summing to 18 min.", "r²SCAN single point with band energies, 5 runs (cell with vacuum): from 29 s (40 atoms, 36 k-points, bands at 23 k-points) to 9.1 min (200 atoms, 6 k-points, bands at 14 k-points) on 16 vCPUs (AMD EPYC), summing to 24 min.", "r²SCAN single point with band energies (20 atoms, 36 k-points, bands at 1 k-point): 8 s on 4 vCPUs (AMD EPYC).", "HSE06 single point with band energies (20 atoms, 36 k-points, bands at 1 k-point): 22 s on 16 vCPUs (AMD EPYC).", "HSE06 single point, 3 runs (cell with vacuum): from 53 s (20 atoms, 16 k-points) to 17 min (60 atoms, 4 k-points) on 16 vCPUs (AMD EPYC), summing to 29 min.", "HSE06 single point, 2 runs (120 atoms, 2 k-points, cell with vacuum): 54 to 58 min each on 32 vCPUs (Intel Xeon).", "Together these used 88 vCPU-hours.", "These runs were for 5 cuts of its faces together."]}}